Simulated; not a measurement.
{"formula": "Ba4PdN", "space_group": "C2/m", "property": "relaxed structure and formation energy", "method": {"name": "r²SCAN+rVV10", "program": "dft", "known_error": "On layered crystals in our tests, it missed measured formation enthalpies by 0.08 eV per atom and volumes by 1.9% on average. Its competing phases and elements may have used any of our builds. Put on one zero, their energies agreed within 0.13 meV per atom in nine of ten, but about one magnetic run in fifty ended in another state."}, "notes": ["A learned potential took the relaxation's first steps, and DFT finished it. No distortion of lower symmetry was looked for, except any that an order of spins or orbitals brings, so the crystal may be unstable against one.", "In our tests the cohesive energies of 22 transition metals missed by 0.4 eV per atom on average, and a compound carries its elements' errors in proportion.", "The states at the Fermi level are averaged over about 0.1 eV.", "A label such as Ba1 counts that element's sites, in the structure's order.", "The formation energy is relative to bcc Ba, fcc Pd (ferromagnetic in r²SCAN+rVV10, unlike the real metal; the moments lower that metal by about 10 meV per Pd atom) and N₂ molecules."], "values": {"formation_energy_eV_per_atom": -0.474, "cohesive_energy_eV_per_atom": 3.5, "band_gap_eV": 0.0, "states_at_fermi_level_per_eV_per_atom": 0.46, "unenhanced_sommerfeld_coefficient_mJ_per_K2_per_mol_of_atoms": 1.08, "density_g_per_cm3": 4.7, "volume_Å3_per_atom": 39.45, "magnetic_order": "antiferromagnetic", "kind_of_order_is_decided_in_this_method": true, "net_moment_μB_per_formula_unit": 0.0, "dimensions_of_bonding": 2, "is_polar": false, "nearest_neighbours_Å": {"Ba–N": 2.7, "Ba–Pd": 3.02}, "neighbours": {"Ba1": "2 N at 2.83 Å and 1 Pd at 3.02 Å", "Ba2": "1 N at 2.70 Å and 2 Pd at 3.14 Å", "Pd": "6 Ba (2 at 3.02 and 4 at 3.14 Å) [octahedron, angles 78 to 102°]", "N": "6 Ba (2 at 2.70 and 4 at 2.83 Å) [NBa₆ octahedron, angles 83 to 97°]"}, "shortest_distances_of_other_pairs_Å": {"Ba–Ba": 3.77}, "energy_above_hull_meV_per_atom": null}, "structure": {"cell": {"a": 14.93, "b": 4.231, "c": 7.588, "beta": 98.97}, "sites": [["Ba", "4i", 0.1008, 0, 0.3779], ["Ba", "4i", 0.3887, 0, 0.1832], ["Pd", "2a", 0, 0, 0], ["N", "2d", 0, 0.5, 0.5]], "relaxed_in": "r²SCAN+rVV10", "before_relaxation": {"source": "a calculated one from the Alexandria database", "space_group": "C2/m", "cell": {"a": 15.267, "b": 4.313, "c": 7.749, "beta": 99.68}, "sites": [["Ba", "4i", 0.1009, 0, 0.3817], ["Ba", "4i", 0.3907, 0, 0.1778], ["Pd", "2a", 0, 0, 0], ["N", "2d", 0, 0.5, 0.5]]}}, "notes_on_the_results": {"notes": ["The energy above the hull has no value, since the competing phases weren't searched for spins that no one atom holds, which could lower them too. Nor were the elements, so the formation energy may be too low. The crystal's state without spin lies at least 58 meV per atom above the hull, by our list of measured and predicted phases in the same method, and perhaps much more.", "The strongest bonds, judged by their lengths, form layers, and the shortest contact between those is Ba–Ba at 4.76 Å.", "The spin density's absolute value adds up to 1.03 μB per formula unit, and the moments within atomic spheres, without their signs, to 0.05. Before it's relaxed, this state lies 5.5 meV per atom below the one without spin, and 5.5 on a finer k-mesh. Another pattern of the spins is too close in energy to rank, so the pattern is in doubt, and with it the bands near the Fermi level. DFT often gives a metal weak moments that the real one lacks, so this one's may not be real."]}, "run_times": {"relaxation_and_ground_state": ["The learned potential PET-MAD, first guess at the structure, which DFT may not use (6 atoms): 14 s on 4 vCPUs (AMD EPYC).", "r²SCAN+rVV10 single point, 2 runs (6 atoms): 13 s (144 k-points, light settings) and 25 s (48 k-points, spin-polarised) on 4 vCPUs (AMD EPYC).", "r²SCAN+rVV10 single point (6 atoms, 144 k-points, spin-polarised, light settings): 9 s on 16 vCPUs (AMD EPYC).", "r²SCAN+rVV10 relaxation, 2 runs (6 atoms): 15 s (160 k-points, 7 steps) and 21 s (432 k-points, 5 steps) on 16 vCPUs (AMD EPYC).", "r²SCAN+rVV10 single point, 24 runs: from 7 s (6 atoms, 80 k-points, light settings) to 9.9 min (6 atoms, 972 k-points, spin-polarised) on 4 vCPUs (Intel Xeon), summing to 38 min.", "r²SCAN+rVV10 relaxation (6 atoms, 160 k-points, spin-polarised, 6 steps): 2.6 min on 4 vCPUs (Intel Xeon).", "r²SCAN+rVV10 relaxation (6 atoms, 432 k-points, spin-polarised, 5 steps): 98 s on 16 vCPUs (Intel Xeon).", "r²SCAN+rVV10 single point with band energies (6 atoms, 432 k-points, bands at 282 k-points, spin-polarised): 6.0 min on 4 vCPUs (Intel Xeon).", "Together these used 3.8 vCPU-hours."]}}